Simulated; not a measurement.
{"formula": "SrGeOS", "space_group": "Pbcm", "property": "relaxed structure and formation energy", "method": {"name": "r²SCAN", "program": "dft", "known_error": "On compounds other than oxides and halides in our tests, it missed measured formation enthalpies by 0.06 eV per atom and volumes by 1.6% on average. Its competing phases and elements may have used any of our builds. Put on one zero, their energies agreed within 0.13 meV per atom in nine of ten, but about one magnetic run in fifty ended in another state."}, "notes": ["A learned potential took the relaxation's first steps, and DFT finished it. No distortion of lower symmetry was looked for, except any that an order of spins or orbitals brings, so the crystal may be unstable against one.", "The hull is built from a list of measured and predicted phases of these elements, in the same method. Most of those were relaxed by a learned potential and then loosely by DFT, which in a few left the potential's cell as it was.", "Our list of phases has no other structure of this formula, so none was compared.", "The gap in r²SCAN is typically 20 to 30% too narrow, by our tests."], "structure": {"cell": {"a": 8.048, "b": 7.515, "c": 5.763}, "sites": [["Sr", "4d", 0.1869, 0.0075, 0.25], ["Ge", "4d", 0.4031, 0.6171, 0.25], ["O", "4c", 0.6909, 0.25, 0], ["S", "4d", 0.1776, 0.4137, 0.25]], "relaxed_in": "r²SCAN", "before_relaxation": {"source": "a calculated one from the Open Quantum Materials Database", "space_group": "Pbcm", "cell": {"a": 8.028, "b": 7.453, "c": 5.787}, "sites": [["Sr", "4d", 0.1849, 0.0043, 0.25], ["Ge", "4d", 0.4079, 0.6125, 0.25], ["O", "4c", 0.6883, 0.25, 0], ["S", "4d", 0.1781, 0.4105, 0.25]]}}, "values": {"formation_energy_eV_per_atom": -1.839, "energy_above_hull_meV_per_atom": 105, "cohesive_energy_eV_per_atom": 4.71, "band_gap_eV": 2.53, "gap_is_direct": false, "least_direct_gap_eV": 2.7, "density_g_per_cm3": 3.97, "volume_Å3_per_atom": 21.79, "magnetic_order": "none", "dimensions_of_bonding": 3, "is_polar": false, "nearest_neighbours_Å": {"Ge–O": 1.91, "Ge–S": 2.37, "Sr–O": 2.61}, "neighbours": {"Sr": "2 O at 2.61 Å (67° apart) and 4 S (2 at 2.94, 1 at 3.02 and 1 at 3.05 Å)", "Ge": "2 O at 1.91 Å (98° apart) and 1 S at 2.37 Å [GeO₂S trigonal pyramid]", "O": "2 Ge at 1.91 Å (133° apart) and 2 Sr at 2.61 Å", "S": "1 Ge at 2.37 Å and 4 Sr (2 at 2.94, 1 at 3.02 and 1 at 3.05 Å)"}, "shortest_distances_of_other_pairs_Å": {"Sr–Ge": 3.4, "Ge–Ge": 3.51}, "lowest_mixture_of_other_formulas": [{"formula": "SrGeO3", "space_group": "P-1", "share_of_atoms": 0.312, "formation_energy_eV_per_atom": -2.521, "structure_is_from": "the Materials Project"}, {"formula": "SrGeOS2", "space_group": "P2_12_12_1", "share_of_atoms": 0.312, "formation_energy_eV_per_atom": -1.729, "structure_is_by_analogy": true}, {"formula": "SrS", "space_group": "Fm-3m", "share_of_atoms": 0.25, "formation_energy_eV_per_atom": -2.464, "structure_is_from": "the Materials Project"}, {"formula": "Ge", "share_of_atoms": 0.125}], "energy_above_that_mixture_meV_per_atom": 105}, "notes_on_the_results": {"notes": ["Through its 2 O and 4 S, Sr shares edges with 4 Sr and 3 Ge, and corners with 6 Sr (Sr–S/O–Sr 105 to 157°) and 2 Ge. Through its 2 O and 1 S, Ge shares edges with 3 Sr, and corners with 2 Sr and 2 Ge (Ge–O–Ge 133°).", "The strongest bonds, judged by their lengths, form a three-dimensional network only if contacts that aren't among the listed neighbours are counted too, of which the shortest is Sr–Ge at 3.40 Å.", "The formation energy is relative to fcc Sr (ferromagnetic in r²SCAN, unlike the real metal; the moments lower that metal by about 8 meV per Sr atom), diamond Ge, O₂ molecules and orthorhombic S₈.", "No moments survive from a start with parallel spins.", "The band gap is indirect, from the zone-boundary point k = (0.5, 0.5, 0) to Γ. The least direct gap lies at Γ. Here k is in the reciprocal axes of the conventional cell."]}, "run_times": {"relaxation_and_ground_state": ["The learned potential PET-MAD, first guess at the structure, which DFT may not use (16 atoms): 13 s on 4 vCPUs (AMD EPYC).", "r²SCAN single point, 2 runs (16 atoms): 18 s (24 k-points, spin-polarised) and 20 s (120 k-points) on 4 vCPUs (AMD EPYC).", "r²SCAN relaxation (16 atoms, 24 k-points, 6 steps): 22 s on 4 vCPUs (AMD EPYC).", "r²SCAN single point with band energies (16 atoms, 24 k-points, bands at 56 k-points): 12 s on 16 vCPUs (AMD EPYC).", "r²SCAN single point with band energies (16 atoms, 24 k-points, bands at 8 k-points): 11 s on 4 vCPUs (AMD EPYC).", "Together these used 8.8 vCPU-minutes."]}}